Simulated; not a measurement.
{"formula": "NdCo9Ga4", "space_group": "I4/mcm", "property": "relaxed structure and formation energy", "method": {"name": "r²SCAN", "program": "our DFT code", "known_error": "On magnetic metals in our tests, it missed measured formation enthalpies by 0.08 eV per atom and volumes by 2% on average. Its competing phases and elements may have used any of our builds. Put on one zero, their energies agreed within 0.13 meV per atom in nine of ten, but about one magnetic run in fifty ended in another state."}, "notes": ["A learned potential took the relaxation's first steps, and DFT finished it. No distortion of lower symmetry was looked for, except any that an order of spins or orbitals brings, so the crystal may be unstable against one.", "The hull is built from a list of measured and predicted phases of these elements, in the same method. Most of those were relaxed by a learned potential and then loosely by DFT, which in a few left the potential's cell as it was.", "The states at the Fermi level are averaged over about 0.1 eV.", "A label such as Co1 counts that element's sites, in the structure's order.", "The formation energy is relative to double hcp Nd, ferromagnetic fcc Co (lower in r²SCAN than its usual form) and α-Ga.", "Our list of phases has no other structure of this formula, so none was compared.", "Nd is calculated as trivalent, with its 4f electrons held in the core, so their moment and levels are left out. Its PAW file is pslibrary's, regenerated with an added f projector that was set by agreement with VASP.", "Holding 4f in the core leaves false steps in formation energy from one lanthanide to the next. The energy above the hull mostly cancels these steps. r²SCAN puts the magnetic metals Cr, Fe and Co too low in energy beside many of their compounds, so one that has been made can seem unstable, most of all where that element is among its competing phases. In our tests, the formation energies of CoSb, Co₂P, Zr₂Co, HfCo₂, FeGe, FeSi and Cr₃Si lay about 0.1 to 0.2 eV per atom above measured ones, but those of Pt's alloys with Cr or Fe (CrPt₃, FePt, FePt₃ and Fe₃Pt) lay about as far below. A frozen 4f shell overstates the lanthanides' contraction.", "r²SCAN can give a metal moments that are too large, or that the real one lacks, and can choose the wrong order."], "caution": "Some of these results are doubtful; see the notes after them.", "structure": {"cell": {"a": 8.034, "c": 11.595}, "sites": [["Nd", "4a", 0, 0, 0.25], ["Co", "4d", 0, 0.5, 0], ["Co", "16k", 0.0583, 0.1972, 0], ["Co", "16l", 0.1104, 0.6104, 0.3266], ["Ga", "16l", 0.183, 0.683, 0.1274]], "relaxed_in": "r²SCAN", "before_relaxation": {"source": "a calculated one from the Materials Project", "space_group": "I4/mcm", "cell": {"a": 7.987, "c": 11.71}, "sites": [["Nd", "4a", 0, 0, 0.25], ["Co", "4d", 0, 0.5, 0], ["Co", "16k", 0.0612, 0.1981, 0], ["Co", "16l", 0.1133, 0.6133, 0.326], ["Ga", "16l", 0.1799, 0.6799, 0.1262]]}}, "values": {"formation_energy_eV_per_atom": -0.172, "energy_above_hull_meV_per_atom": 56, "band_gap_eV": 0.0, "states_at_fermi_level_per_eV_per_atom": 0.84, "unenhanced_sommerfeld_coefficient_mJ_per_K2_per_mol_of_atoms": 1.97, "density_g_per_cm3": 8.46, "volume_Å3_per_atom": 13.36, "magnetic_order_without_4f_moments": "ferromagnetic", "kind_of_order_is_decided_in_this_method": false, "net_moment_without_4f_moments_μB_per_formula_unit": 13.75, "dimensions_of_bonding": 3, "is_polar": false, "nearest_neighbours_Å": {"Co–Co": 2.34, "Co–Ga": 2.41, "Nd–Ga": 3.27}, "neighbours": {"Nd": "8 Ga at 3.27 Å and 16 Co (8 at 3.34 and 8 at 3.37 Å)", "Co1": "8 Co (4 at 2.37 and 4 at 2.48 Å) and 4 Ga at 2.55 Å [icosahedron]", "Co2": "6 Co at 2.34 to 2.78 Å, 4 Ga (2 at 2.55 and 2 at 2.62 Å) and 2 Nd at 3.34 Å [1 more Co at 3.30 Å]", "Co3": "6 Co (1 at 2.37, 3 at 2.51 and 2 at 2.57 Å), 4 Ga (1 at 2.41, 1 at 2.45 and 2 at 2.49 Å) and 2 Nd at 3.37 Å", "Ga": "9 Co at 2.41 to 2.62 Å, 2 Ga at 2.95 and 3.22 Å and 2 Nd at 3.27 Å"}, "lowest_mixture_of_other_formulas": [{"formula": "Co", "share_of_atoms": 0.5}, {"formula": "CoGa", "space_group": "Pm-3m", "share_of_atoms": 0.286, "formation_energy_eV_per_atom": -0.189, "structure_is_from": "the Materials Project"}, {"formula": "NdGa2", "space_group": "P6/mmm", "share_of_atoms": 0.214, "formation_energy_eV_per_atom": -0.815, "structure_is_from": "the Materials Project"}], "energy_above_that_mixture_meV_per_atom": 56}, "notes_on_the_results": {"notes": ["The relaxed crystal is itself among the listed phases, one from the Materials Project, and the Materials Project or the COD lists a sample in its space group.", "The magnetic order is undecided, since the lowest states are too close to rank with confidence."]}, "run_times": {"relaxation_and_ground_state": ["The learned potential PET-OMat, first guess at the structure, which DFT may not use (28 atoms): 13 s on 4 vCPUs (AMD EPYC).", "Our DFT code, r²SCAN single point, 24 runs: from 19 s (28 atoms, 5×5×5 k-mesh, light settings) to 13 min (112 atoms, 32 k-points, spin-polarised, light settings) on 4 vCPUs, summing to 72 min.", "Our DFT code, r²SCAN single point (112 atoms, 72 k-points, spin-polarised): 6.2 min on 16 vCPUs (Intel Xeon 6975P-C).", "Our DFT code, r²SCAN relaxation (28 atoms, 5×5×5 k-mesh, spin-polarised, 6 steps): 2.3 min on 4 vCPUs (Intel Xeon 6975P-C).", "Our DFT code, r²SCAN relaxation, 2 runs (spin-polarised): 7 s (28 atoms, 5×5×5 k-mesh, 6 steps) and 10 s (56 atoms, 64 k-points, 7 steps) on one H100 GPU.", "Our DFT code, r²SCAN relaxation, 2 runs (spin-polarised): 4.3 min (56 atoms, 64 k-points, 6 steps) and 5.7 min (112 atoms, 32 k-points, 5 steps) on 16 vCPUs (Intel Xeon).", "Our DFT code, r²SCAN single point with band energies (28 atoms, 288 k-points, bands at 59 k-points, spin-polarised): 84 s on 16 vCPUs (AMD EPYC).", "Together these used 9.7 vCPU-hours and 18 s of an H100."]}}